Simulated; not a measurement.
{"formula": "GaN", "space_group": "F-43m", "property": "the optical frequencies, with the atoms that move in each", "method": {"name": "lattice dynamics at Γ, starting from the crystal as relaxed in MS2", "program": "VASP 6.6.1", "run_in": "MS2", "as_run": ["VASP calculated the vibrations at Γ from displacements in MS2, for the relaxed crystal."], "in_general": "The harmonic frequencies at the zone centre of the primitive cell are calculated in the ground state's own method and magnetic order, for a metal or an insulator. They leave out the longitudinal shift, anharmonicity and the rest of the zone, so they can't show that a crystal is stable. Against 15 or more crystals' measurements, r²SCAN's and HSE06's highest frequency was typically 2 or 3% off, more if soft. Our DFT code gives the force constants, or VASP the forces on displaced atoms, from which our own scripts take them. The scripts impose the crystal's symmetry and the acoustic sum rule, and find the modes."}, "notes": ["VASP calculated the vibrations at Γ from displacements in MS2, for the relaxed crystal."], "values": {"lowest_optical_vibration_at_Γ_in_cm⁻¹": 550, "highest_vibration_at_Γ_without_the_longitudinal_shift_in_cm⁻¹": 550}, "structure": {"cell": {"a": 4.508}, "sites": [["Ga", "4a", 0, 0, 0], ["N", "4c", 0.25, 0.25, 0.25]], "relaxed_in": "MS2", "starting_structure": "a calculated one from the Open Quantum Materials Database"}, "notes_on_the_results": {"notes": ["Optical vibrations at Γ in cm⁻¹: 550 (×3). Its kinetic energy is 83% N and 17% Ga. In a polar crystal these are the transverse frequencies.", "Each element's frequency in cm⁻¹, if one of its atoms moved in every primitive cell, all in step, with the other atoms held, as a root mean square over sites and directions: Ga 225 and N 502. That leaves out the forces between an atom and its own copies, the nearest 3.2 Å away, so an atom that moved alone could be far faster. The root mean square of all the frequencies at Γ, with the three acoustic ones as zero, is 389 cm⁻¹."]}, "run_times": {"this_calculation": ["VASP, MS2 forces in one displaced cell for Γ phonons, 4 runs (2 atoms, 9×9×9 k-mesh): 24 to 41 s each on 16 vCPUs (AMD EPYC), summing to 1.9 min."]}}